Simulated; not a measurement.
{"formula": "CaFeAs2O7", "space_group": "P2_1/c", "property": "relaxed structure and formation energy", "method": {"name": "r²SCAN+U (U = 2.5 eV on Fe)", "program": "dft", "known_error": "On oxides and halides with a U in our tests, it missed measured formation enthalpies by 0.03 eV per atom and volumes by 1% on average. Its competing phases and elements may have used any of our builds. Put on one zero, their energies agreed within 0.13 meV per atom in nine of ten, but about one magnetic run in fifty ended in another state."}, "notes": ["The hull is built from a list of measured and predicted phases of these elements, in the same method. Most of those were relaxed by a learned potential and then loosely by DFT, which in a few left the potential's cell as it was.", "The energies of the metals with a U, and of O₂, F₂ and Cl₂, each have a shift that is fitted to measured formation enthalpies.", "A label such as As1 counts that element's sites, in the structure's order.", "The formation energy is relative to fcc Ca, Fe's fitted energy, black As (not its usual form) and O₂'s fitted energy.", "Our list of phases has no other structure of this formula, so none was compared.", "The relaxed crystal is itself among the listed phases, one from the Materials Project.", "Its gap is called direct or indirect in the zone of the magnetic cell, which is twice as large as the crystal's primitive cell and folds its bands.", "In our tests on oxides, the gap in r²SCAN with a U missed measured ones by 0.5 eV on average, and was about as often too wide as too narrow.", "r²SCAN+U can choose the wrong magnetic order, or give one to a crystal that really has none."], "caution": "Some of these results are doubtful; see the notes after them.", "structure": {"cell": {"a": 7.476, "b": 9.016, "c": 9.487, "beta": 111.67}, "sites": [["Ca", "4e", 0.2411, 0.0645, 0.0809], ["Fe", "4e", 0.3056, 0.0587, 0.6908], ["As", "4e", 0.0759, 0.7397, 0.7614], ["As", "4e", 0.4767, 0.7062, 0.0397], ["O", "4e", 0.0577, 0.6326, 0.6133], ["O", "4e", 0.1279, 0.2417, 0.7049], ["O", "4e", 0.1608, 0.5885, 0.264], ["O", "4e", 0.2455, 0.6498, 0.9212], ["O", "4e", 0.3704, 0.2045, 0.5525], ["O", "4e", 0.4788, 0.0794, 0.324], ["O", "4e", 0.4744, 0.6199, 0.6011]], "relaxed_in": "r²SCAN+U (U = 2.5 eV on Fe)", "before_relaxation": {"source": "a calculated one from the Materials Project", "space_group": "P2_1/c", "cell": {"a": 7.549, "b": 9.174, "c": 9.564, "beta": 111.17}, "sites": [["Ca", "4e", 0.2431, 0.0671, 0.0705], ["Fe", "4e", 0.3021, 0.0551, 0.6926], ["As", "4e", 0.0805, 0.738, 0.7645], ["As", "4e", 0.4837, 0.705, 0.045], ["O", "4e", 0.0673, 0.6343, 0.6135], ["O", "4e", 0.1251, 0.235, 0.7009], ["O", "4e", 0.1568, 0.5866, 0.2726], ["O", "4e", 0.2542, 0.6463, 0.9228], ["O", "4e", 0.3554, 0.1914, 0.5422], ["O", "4e", 0.4842, 0.0887, 0.31], ["O", "4e", 0.4878, 0.6161, 0.5948]]}}, "values": {"formation_energy_eV_per_atom": -1.947, "energy_above_hull_meV_per_atom": 19, "band_gap_eV": 2.12, "gap_is_direct": true, "least_direct_gap_eV": 2.12, "density_g_per_cm3": 4.0, "volume_Å3_per_atom": 13.51, "magnetic_order": "antiferromagnetic", "kind_of_order_is_decided_in_this_method": true, "net_moment_μB_per_formula_unit": 0.0, "dimensions_of_bonding": 3, "is_polar": false, "nearest_neighbours_Å": {"As–O": 1.66, "Fe–O": 1.99, "Ca–O": 2.33}, "neighbours": {"Ca": "8 O (6 at 2.33 to 2.43 and 2 at 3.16 to 3.24 Å) [3 more O at 3.71 to 3.81 Å]", "Fe": "5 O at 1.99 to 2.15 Å", "As1 and As2": "4 O at 1.66 to 1.77 Å [AsO₄ tetrahedron, angles 100 to 117°]", "O1": "1 As at 1.67 Å and 2 Ca at 2.33 and 2.39 Å", "O2, O5, O6 and O7": "1 As at 1.66 to 1.68 Å, 1 Fe at 2.04 to 2.15 Å and 1 Ca at 2.34 to 2.43 Å", "O3": "1 As at 1.67 Å, 1 Fe at 1.99 Å (As–O–Fe 150°) and 1 Ca at 3.16 Å", "O4": "2 As at 1.75 and 1.77 Å (130° apart)"}, "shortest_distances_of_other_pairs_Å": {"Ca–As": 3.44, "Ca–Fe": 3.46, "Ca–Ca": 3.55}, "lowest_mixture_of_other_formulas": [{"formula": "CaAs2O6", "space_group": "P-31m", "share_of_atoms": 0.446, "formation_energy_eV_per_atom": -2.034, "structure_is_from": "the Materials Project"}, {"formula": "Ca2As2O7", "space_group": "P-1", "share_of_atoms": 0.227, "formation_energy_eV_per_atom": -2.371, "structure_is_by_analogy": true}, {"formula": "Fe4As5O13", "space_group": "P-1", "share_of_atoms": 0.182, "formation_energy_eV_per_atom": -1.505, "structure_is_from": "the Materials Project"}, {"formula": "Fe2O3", "space_group": "R-3c", "share_of_atoms": 0.145, "formation_energy_eV_per_atom": -1.703, "structure_is_from": "the Materials Project"}], "energy_above_that_mixture_meV_per_atom": 19}, "notes_on_the_results": {"notes": ["DFT reaches this structure both by itself and after a learned potential has taken the relaxation's first steps. No distortion of lower symmetry was looked for, except any that an order of spins or orbitals brings, so the crystal may be unstable against one.", "Through its 8 O, Ca shares edges with 2 Ca, 3 Fe and 1 As, and corners with 6 As. Through its 5 O, Fe shares edges with 3 Ca, and corners with 5 As. Through its 4 O, As1 shares corners with 4 Ca, 2 Fe and 1 As (As–O–As 130°). Through its 4 O, As2 shares an edge with 1 Ca, and corners with 2 Ca, 3 Fe and 1 As (As–O–As 130°).", "Occupations of the d shells' natural orbitals, out of 1 for each spin, with U = 2.5 eV on Fe: Fe, majority 1.00 × 3, 0.99 × 2 and minority 0.99, 0.12, 0.06, 0.04 × 2.", "The electrons with a U may settle in several states, and this is the lowest that a search found in this cell."]}, "run_times": {"relaxation_and_ground_state": ["The learned potential PET-OMat, first guess at the structure, which DFT may not use (44 atoms): 14 s on 4 vCPUs (AMD EPYC).", "r²SCAN+U single point, 6 runs (spin-polarised): from 22 s (88 atoms, 6 k-points, light settings) to 2.5 min (44 atoms, 72 k-points) on 16 vCPUs (AMD EPYC), summing to 6.3 min.", "r²SCAN+U single point, 3 runs (44 atoms, 20 k-points, spin-polarised): 43 s to 2.1 min each on 4 vCPUs, summing to 4.4 min.", "r²SCAN+U single point (44 atoms, 20 k-points, spin-polarised): 4 s on one H100 GPU.", "r²SCAN+U search for the lowest filling of the orbitals, 3 runs (spin-polarised, light settings): from 1.7 min (88 atoms, 4 k-points) to 7.0 min (44 atoms, 6 k-points) on 4 vCPUs, summing to 15 min.", "r²SCAN+U relaxation (44 atoms, 20 k-points, spin-polarised, 7 steps): 2.3 min on 4 vCPUs (AMD EPYC 9R45).", "r²SCAN+U relaxation (44 atoms, 12 k-points, spin-polarised, 7 steps): 6 s on one H100 GPU.", "r²SCAN+U single point, 18 runs: from 10 s (44 atoms, 20 k-points, light settings) to 1.9 min (88 atoms, 36 k-points, spin-polarised) on 16 vCPUs (AMD EPYC), summing to 10 min.", "r²SCAN+U single point with band energies, 2 runs (88 atoms, 36 k-points, spin-polarised): 97 s (bands at 5 k-points) and 3.4 min (bands at 36 k-points) on 16 vCPUs (AMD EPYC).", "Together these used 7.2 vCPU-hours and 10 s of an H100."]}}